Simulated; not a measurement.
{"formula": "In3ZrF7", "space_group": "P1", "property": "electronic permittivity and Born charges", "method": {"name": "HSE06 perturbation theory, with the ions held, on the structure from r²SCAN+rVV10", "program": "dft", "known_error": "In our tests of HSE06 on 19 crystals without moments, the electronic permittivity was typically 2% from the measured one, and at worst 35% too low."}, "notes": ["The indices and the reflectance, at normal incidence, hold well below the gap and above the vibrations, and the polarisability is by Clausius and Mossotti's relation. A single permittivity is a mean over directions, and the single index and the reflectance follow from the mean electronic permittivity. The principal indices are listed lowest first, and the birefringence is their spread.", "Tensors have x along a and y in the plane of a and b, and a Born tensor is that of the atom at its site's listed position, with a row for each direction of the field. An element's sites are numbered in the structure's order.", "The structure's stability wasn't tested in HSE06.", "The remaining notes are on the crystal's structure and ground state.", "The gap of a halide in r²SCAN+rVV10 is typically 25 to 35% too narrow, by our tests."], "caution": "The crystal's structure or ground state is in some doubt; see the notes after the results.", "structure": {"cell": {"a": 5.223, "b": 6.39, "c": 6.407, "alpha": 105.53, "beta": 108.59, "gamma": 93.67}, "sites": [["In", "1a", 0, 0, 0], ["In", "1a", 0.2356, 0.77, 0.447], ["In", "1a", 0.7243, 0.1811, 0.4178], ["Zr", "1a", 0.4773, 0.4727, 0.8978], ["F", "1a", 0.1809, 0.3808, 0.5752], ["F", "1a", 0.201, 0.3627, 0.0189], ["F", "1a", 0.3697, 0.7727, -0.0757], ["F", "1a", 0.5876, 0.1721, 0.822], ["F", "1a", 0.7428, 0.5587, 0.7539], ["F", "1a", 0.7596, 0.5726, 0.2164], ["F", "1a", 0.9773, 0.972, 0.6392]], "relaxed_in": "r²SCAN+rVV10", "starting_structure": "a calculated one from the Alexandria database"}, "values": {"electronic_permittivity": 3.9, "refractive_index": 1.97, "principal_refractive_indices": [1.869, 1.99, 2.059], "birefringence": 0.19, "reflectance_below_the_gap": 0.107, "electronic_polarisability_Å3_per_formula_unit": 22.6, "electronic_permittivity_tensor": [[4.15, 0.04, -0.13], [0.04, 3.67, -0.26], [-0.13, -0.26, 3.87]], "born_charges_e": [{"site": "In1", "mean": 2.12, "tensor": [[1.79, 0.22, 0.01], [0.03, 2.08, -0.34], [-0.18, -0.35, 2.49]]}, {"site": "In2", "mean": 1.93, "tensor": [[2.07, -0.09, -0.08], [0.14, 1.73, -0.01], [-0.15, 0.14, 1.97]]}, {"site": "In3", "mean": 1.94, "tensor": [[2.0, -0.08, 0], [0.09, 1.79, 0.15], [0.21, -0.07, 2.02]]}, {"site": "Zr", "mean": 5.38, "tensor": [[5.18, -0.41, 0.05], [0.09, 5.56, 0.05], [-0.18, -0.06, 5.39]]}, {"site": "F1", "mean": -1.74, "tensor": [[-1.79, -0.38, -0.83], [-0.53, -1.46, -0.16], [-0.76, -0.01, -1.98]]}, {"site": "F2", "mean": -1.51, "tensor": [[-1.57, -0.79, 0.31], [-0.79, -1.95, 0.15], [0.47, 0.39, -1.01]]}, {"site": "F3", "mean": -1.69, "tensor": [[-1.7, 0.83, 0.23], [0.63, -2.0, 0.03], [0.39, -0.29, -1.36]]}, {"site": "F4", "mean": -1.65, "tensor": [[-1.42, 0.74, 0.1], [0.78, -2.0, -0.01], [-0.07, 0.09, -1.53]]}, {"site": "F5", "mean": -1.53, "tensor": [[-1.5, -0.19, 0.42], [-0.27, -1.53, -0.25], [0.36, -0.39, -1.56]]}, {"site": "F6", "mean": -1.53, "tensor": [[-1.55, -0.34, -0.83], [-0.45, -1.2, -0.29], [-0.7, -0.08, -1.82]]}, {"site": "F7", "mean": -1.71, "tensor": [[-1.52, 0.49, 0.61], [0.29, -1.01, 0.68], [0.62, 0.63, -2.62]]}]}, "ground_state": {"method": "r²SCAN+rVV10", "program": "dft", "energy_above_hull_meV_per_atom": 60, "magnetic_order": "none"}, "notes_on_the_results": {"notes": ["Light that passes straight through the layers has indices of 1.879 and 2.038, which differ by 0.158.", "The remaining notes are on the crystal's structure and ground state.", "The crystal's relaxation moved far from the starting structure."]}, "run_times": {"this_property": ["HSE06 single point (11 atoms, 36 k-points): 16 s on 16 vCPUs (AMD EPYC).", "HSE06 DFPT permittivity and Born charges with their ground state (11 atoms, 36 k-points, further k-points of its own for the field's response): 2.2 min on 16 vCPUs (AMD EPYC).", "Together these used 39 vCPU-minutes."]}}